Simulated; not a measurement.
{"material": "I4/mcm Fe₂B(101) on Pm-3m CuAu₃(100)", "family": "joints between two conductors", "design": {"substrate": "CuAu3", "film": "Fe2B", "fit": 1}, "method": "One abrupt interface between two stoichiometric slabs in vacuum, at 0 K, with the film strained to the substrate. Each crystal was relaxed beforehand in r²SCAN+rVV10 in VASP. The learned potential PET-MAD ranked its faces and endings, and with D3 chose the arrangement, and but for a ferromagnet set the film's thinning and inner displacements and each slab's far face, which DFT holds as they are. r²SCAN+rVV10 in our DFT code (PAW, 480 eV, dipole correction) relaxed up to 6 Å on each side of the interface, and the same atoms of each slab alone, for up to three pairs of endings. The values are those of the pair with the highest work of separation less what its two cuts cost in the potential.", "check_against_measurements": {"summary": "The works were compared with published values for 30 pairs. The 6 pairs of solid elements, whose values rest on estimated surface energies, were 0.27 J/m² off (root mean square), but the 24 of a metal on a carbide, nitride or boride, mostly measured as liquid drops and then raised by 28% (the median by which the solid metals' calculated surface energies exceed their liquids' measured surface tensions), were 1.3 J/m² too high on average, and their differences hardly beat predicting none (1.15 against 1.26 J/m²). The work functions of 41 faces, nearly all of elements, were 0.31 eV off, and 0.11 eV too low on average. Works between other compounds, and the distance, are unchecked. About a fifth of the library was added after this comparison: most of its magnets, ordered alloys and semimetals, every crystal of over 24 atoms, and those with Pr, Nd or a noble gas.", "properties": {"work of separation": {"bar": "missed, with an error in a change of 1.18 J/m², against a bar of 0.45 and 1.44 for predicting no change", "least_change_taken_as_resolved": "1.45 J/m²"}, "contact potential": {"bar": "missed, with an error in a change of 0.41 eV, against a bar of 0.30 and 0.82 for predicting no change", "least_change_taken_as_resolved": "0.45 eV"}}}, "known_limit": "Where a line on other endings gives only their values, their warnings weren't printed. Such an ending may have a field, charge in its bands, next to no gap or rearranged atoms, as about half of those in a test of junctions did.", "warnings": ["Nothing tests whether the two crystals would react, or whether this interface could be grown. Other faces, endings or oxygen contents can give very different values."], "substrate": {"formula": "CuAu3", "space_group": "Pm-3m", "lattice_lengths_A": [3.999, 3.999, 3.999], "face": "(100)", "cells_in_the_ending": 1, "outer_planes_before_relaxing": "CuAu, Au₂ at 2.0 Å", "bare_work_function_eV": 4.98}, "film": {"formula": "Fe2B", "space_group": "I4/mcm", "lattice_lengths_A": [5.081, 5.081, 4.226], "face": "(101)", "cells_in_the_ending": 1, "outer_planes_before_relaxing": "FeB, Fe at 0.5 Å, FeB at 1.8 Å, Fe at 2.2 Å", "bare_work_function_eV": 4.23}, "fit": "4 cells of Fe₂B(101) on 4 of CuAu₃(100), with [1-1-1] along [010], in 64.0 Å² and 132 atoms; the film is strained by −0.7% and −4.1% in the plane and +2.6% along its normal", "values": {"work_of_separation_J_per_m2": 3.28, "shortest_distance_across_A": 2.21, "contact_potential_eV": -0.75}, "standard_errors": {}, "definitions": {"work_of_separation_J_per_m2": "The energy to part the interface into two relaxed slabs, with the film still strained.", "shortest_distance_across_A": "The shortest distance between an atom of the substrate and one of the film.", "contact_potential_eV": "The film's work function less the substrate's, on the bare faces that join."}, "search": ["the learned potential PET-MAD, with D3's dispersion, relaxed 32 placings of 2 pairs of endings, and has a work of separation of 3.87 J/m² for this one", "CuAu₃ ends, before relaxing and in one cell of its face, in CuAu, Au₂ at 2.0 Å", "Fe₂B ends, before relaxing and in one cell of its face, in FeB, Fe at 0.5 Å, FeB at 1.8 Å, Fe at 2.2 Å", "the potential has no spin, and was given Cr in place of Fe", "in the search, ferromagnetic Fe₂B kept its bulk's structure throughout"], "other_endings": ["in the same DFT with CuAu₃ ending in Au₂, CuAu at 2.0 Å, which ranks 0.53 J/m² behind: contact potential −0.84 eV and work of separation 2.75 J/m²"], "bonding": "shortest distance across 2.21 Å (B–Cu, the film's atom first); contacts within 1.17 times their covalent radii and 0.7 Å of both atoms' shortest: B–Cu 4.7 per nm² at 2.21–2.26 Å, B–Au 3.1 per nm² at 2.28–2.52 Å, Fe–Cu 15.6 per nm² at 2.43–2.90 Å, Fe–Au 23.5 per nm² at 2.54–3.13 Å", "structure": {"cell_A": [[3.999, 0.0, 0.0], [0.0, 15.995, 0.0], [0.0, 0.0, 35.84]], "symbols": "Au Au Cu Au Au Au Cu Au Au Au Cu Au Au Au Cu Au Au Au Cu Au Au Au Cu Au Au Au Cu Au Au Au Cu Au Au Au Cu Au Au Au Cu Au Au Au Cu Au Au Au Cu Au Fe B Fe Fe B Fe Fe B Fe Fe B Fe Fe B Fe Fe B Fe Fe B Fe Fe B Fe Fe B Fe Fe B Fe Fe B Fe Fe B Fe Fe B Fe Fe B Fe Fe B Fe Fe B Fe Fe B Fe Fe B Fe Fe B Fe Fe B Fe Fe B Fe Fe B Fe Fe B Fe Fe B Fe Fe B Fe Fe B Fe Fe B Fe Fe B Fe", "substrate_atoms": 48, "positions_from_the_learned_potential_A": [[0.0, 2.0, 6.74], [2.0, 15.99, 6.74], [4.0, 0.0, 8.68], [2.0, 2.0, 8.72], [0.0, 2.0, 10.71], [2.0, 15.99, 10.71], [0.02, 15.99, 12.81], [1.98, 1.93, 12.75], [3.93, 2.02, 14.79], [2.07, 0.03, 14.91], [0.21, 0.06, 16.82], [1.72, 2.24, 16.94], [0.0, 6.0, 6.74], [2.0, 4.0, 6.74], [4.0, 4.0, 8.68], [2.0, 6.0, 8.72], [0.0, 6.0, 10.71], [2.0, 4.0, 10.71], [3.95, 3.91, 12.69], [1.94, 5.95, 12.65], [3.86, 5.89, 14.56], [1.86, 3.98, 14.71], [3.55, 4.18, 16.79], [1.64, 6.13, 16.7], [0.0, 9.99, 6.74], [2.0, 7.99, 6.74], [4.0, 8.0, 8.68], [2.0, 9.99, 8.72], [0.0, 10.0, 10.71], [2.0, 8.0, 10.71], [3.96, 8.02, 12.67], [2.05, 10.04, 12.67], [0.16, 10.09, 14.67], [1.9, 8.01, 14.55], [3.78, 7.83, 16.23], [3.07, 10.11, 17.12], [0.0, 13.99, 6.74], [2.0, 11.99, 6.74], [4.0, 12.0, 8.68], [2.0, 13.99, 8.72], [0.0, 14.0, 10.71], [2.0, 12.0, 10.71], [0.1, 12.08, 12.7], [2.05, 14.09, 12.77], [0.18, 13.99, 14.9], [2.25, 12.05, 14.66], [1.05, 11.88, 16.84], [2.34, 14.15, 17.03], [1.48, 13.75, 29.1], [1.47, 15.89, 28.83], [3.47, 15.36, 28.55], [3.45, 13.23, 27.44], [0.45, 0.71, 27.16], [1.45, 14.84, 26.88], [3.43, 15.39, 25.77], [0.43, 13.52, 25.49], [1.43, 1.0, 25.22], [1.41, 14.87, 24.1], [3.41, 14.34, 23.82], [3.4, 0.48, 23.55], [1.39, 1.03, 22.43], [2.38, 15.16, 22.16], [0.38, 14.63, 21.88], [3.37, 0.51, 20.77], [1.36, 15.97, 20.49], [2.36, 14.11, 20.21], [0.35, 14.66, 19.1], [0.34, 0.8, 18.82], [2.34, 0.27, 18.55], [2.48, 9.75, 29.1], [2.47, 11.89, 28.83], [0.47, 11.36, 28.55], [0.46, 9.23, 27.44], [1.45, 12.7, 27.16], [2.44, 10.84, 26.88], [0.44, 11.39, 25.77], [1.43, 9.52, 25.49], [2.42, 12.99, 25.22], [2.41, 10.87, 24.1], [0.41, 10.34, 23.82], [0.4, 12.48, 23.55], [2.39, 13.02, 22.43], [3.38, 11.16, 22.16], [1.38, 10.63, 21.88], [0.37, 12.5, 20.77], [2.36, 11.98, 20.49], [3.36, 10.11, 20.21], [1.35, 10.66, 19.1], [1.34, 12.79, 18.82], [3.34, 12.26, 18.55], [3.48, 5.75, 29.1], [3.47, 7.89, 28.83], [1.47, 7.36, 28.55], [1.45, 5.23, 27.44], [2.45, 8.71, 27.16], [3.44, 6.84, 26.88], [1.43, 7.39, 25.77], [2.43, 5.52, 25.49], [3.42, 8.99, 25.22], [3.41, 6.87, 24.1], [1.41, 6.34, 23.82], [1.4, 8.48, 23.55], [3.39, 9.02, 22.43], [0.38, 7.16, 22.16], [2.38, 6.63, 21.88], [1.37, 8.5, 20.77], [3.36, 7.98, 20.49], [0.36, 6.11, 20.21], [2.35, 6.66, 19.1], [2.34, 8.79, 18.82], [0.34, 8.27, 18.55], [0.48, 1.75, 29.1], [0.47, 3.89, 28.83], [2.47, 3.36, 28.55], [2.45, 1.24, 27.44], [3.45, 4.71, 27.16], [0.45, 2.84, 26.88], [2.43, 3.39, 25.77], [3.43, 1.53, 25.49], [0.43, 5.0, 25.22], [0.41, 2.87, 24.1], [2.41, 2.34, 23.82], [2.4, 4.48, 23.55], [0.39, 5.02, 22.43], [1.38, 3.16, 22.16], [3.38, 2.63, 21.88], [2.37, 4.51, 20.77], [0.36, 3.98, 20.49], [1.36, 2.11, 20.21], [3.35, 2.66, 19.1], [3.34, 4.8, 18.82], [1.34, 4.27, 18.55]], "relaxed_positions_A": [[0.0, 2.0, 6.74], [2.0, 15.99, 6.74], [4.0, 0.0, 8.68], [2.0, 2.0, 8.72], [0.0, 2.0, 10.71], [2.0, 15.99, 10.71], [0.03, 15.99, 12.84], [1.98, 1.92, 12.77], [3.93, 2.02, 14.82], [2.07, 0.03, 14.93], [0.19, 0.09, 16.82], [1.68, 2.29, 16.95], [0.0, 6.0, 6.74], [2.0, 4.0, 6.74], [4.0, 4.0, 8.68], [2.0, 6.0, 8.72], [0.0, 6.0, 10.71], [2.0, 4.0, 10.71], [3.95, 3.89, 12.7], [1.94, 5.95, 12.66], [3.88, 5.89, 14.55], [1.89, 3.97, 14.72], [3.59, 4.24, 16.84], [1.69, 6.15, 16.66], [0.0, 9.99, 6.74], [2.0, 7.99, 6.74], [4.0, 8.0, 8.68], [2.0, 9.99, 8.72], [0.0, 10.0, 10.71], [2.0, 8.0, 10.71], [3.95, 8.04, 12.69], [2.05, 10.06, 12.7], [0.15, 10.12, 14.74], [1.91, 8.04, 14.56], [3.79, 7.82, 16.24], [3.04, 10.04, 17.2], [0.0, 13.99, 6.74], [2.0, 11.99, 6.74], [4.0, 12.0, 8.68], [2.0, 13.99, 8.72], [0.0, 14.0, 10.71], [2.0, 12.0, 10.71], [0.11, 12.09, 12.73], [2.06, 14.1, 12.79], [0.17, 14.0, 14.94], [2.22, 12.07, 14.68], [1.0, 11.84, 16.86], [2.29, 14.13, 17.04], [1.46, 13.75, 29.04], [1.46, 15.88, 28.76], [3.45, 15.35, 28.49], [3.44, 13.23, 27.37], [0.43, 0.7, 27.1], [1.43, 14.83, 26.82], [3.42, 15.38, 25.71], [0.41, 13.52, 25.43], [1.41, 0.99, 25.15], [1.39, 14.86, 24.04], [3.39, 14.33, 23.76], [3.4, 0.48, 23.51], [1.37, 1.02, 22.37], [2.39, 15.15, 22.15], [0.37, 14.63, 21.82], [3.31, 0.5, 20.74], [1.29, 15.97, 20.41], [2.33, 14.13, 20.17], [0.31, 14.64, 18.97], [0.35, 0.75, 18.94], [2.34, 0.3, 18.54], [2.46, 9.75, 29.04], [2.46, 11.88, 28.76], [0.45, 11.35, 28.49], [0.44, 9.23, 27.37], [1.43, 12.7, 27.1], [2.43, 10.84, 26.82], [0.42, 11.38, 25.71], [1.41, 9.52, 25.43], [2.41, 12.99, 25.15], [2.39, 10.86, 24.04], [0.39, 10.34, 23.76], [0.39, 12.48, 23.52], [2.36, 13.02, 22.38], [3.39, 11.15, 22.17], [1.38, 10.62, 21.84], [0.29, 12.51, 20.76], [2.28, 11.98, 20.45], [3.35, 10.14, 20.22], [1.3, 10.65, 19.08], [1.31, 12.75, 18.91], [3.29, 12.26, 18.59], [3.46, 5.75, 29.04], [3.46, 7.88, 28.76], [1.45, 7.36, 28.49], [1.44, 5.23, 27.37], [2.43, 8.7, 27.1], [3.43, 6.84, 26.82], [1.42, 7.38, 25.71], [2.41, 5.52, 25.43], [3.41, 8.99, 25.15], [3.39, 6.87, 24.04], [1.39, 6.34, 23.76], [1.4, 8.48, 23.52], [3.38, 9.01, 22.39], [0.41, 7.15, 22.17], [2.4, 6.62, 21.84], [1.34, 8.5, 20.78], [3.34, 7.99, 20.44], [0.42, 6.13, 20.22], [2.42, 6.68, 19.04], [2.42, 8.76, 18.98], [0.46, 8.14, 18.55], [0.46, 1.75, 29.04], [0.46, 3.88, 28.76], [2.45, 3.36, 28.49], [2.44, 1.23, 27.37], [3.43, 4.7, 27.1], [0.43, 2.84, 26.82], [2.42, 3.38, 25.71], [3.41, 1.52, 25.43], [0.41, 4.99, 25.15], [0.39, 2.87, 24.04], [2.39, 2.34, 23.76], [2.4, 4.47, 23.51], [0.39, 5.01, 22.39], [1.41, 3.15, 22.14], [3.4, 2.62, 21.82], [2.35, 4.51, 20.76], [0.34, 3.97, 20.43], [1.4, 2.13, 20.16], [3.41, 2.67, 18.95], [3.44, 4.78, 18.98], [1.43, 4.33, 18.57]], "largest_force_eV_per_A": 0.079}, "run_times": ["structure search with the learned potential PET-MAD and D3 (132 atoms): 222 s on 16 vCPUs (AMD EPYC).", "r²SCAN+rVV10 relaxation of a slab in our DFT code, 5 runs (48 to 132 atoms): 30 to 1,790 s each on 16 vCPUs (AMD EPYC, Intel Xeon).", "r²SCAN+rVV10 single point of a slab in our DFT code, 2 runs (132 atoms): 336 to 387 s each on 60 vCPUs (AMD EPYC).", "r²SCAN+rVV10 single point of a slab in our DFT code, 3 runs (48 to 84 atoms): 31 to 229 s each on 16 vCPUs (AMD EPYC).", "r²SCAN+rVV10 single point of a slab in our DFT code, with no result as it stopped with an error, 4 runs: 528 to 1,192 s each on 16 vCPUs (AMD EPYC, Intel Xeon)."]}